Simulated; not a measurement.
{"formula": "Ba2GaSbO6", "space_group": "Fm-3m", "property": "Mössbauer parameters", "of": {"nucleus": "121Sb"}, "method": {"name": "r²SCAN", "program": "dft", "known_error": "In our tests its isomer shifts missed 16 measured ones by 0.5 mm/s on average, and its quadrupole couplings missed 83 measured ones of various elements, three of them Sb's, by 10% in the median."}, "notes": ["The parameters are for atoms at rest. Velocities are for the γ ray of 37.13 keV.", "The isomer shift is against InSb, from the density at the nucleus by a straight line that is fitted to the measured shifts of 16 sites. In our tests that line put InSb itself at +0.47 mm/s, and not at zero. How well it ranks similar crystals hasn't been tested.", "The values leave out spin–orbit coupling.", "The remaining notes are on the crystal's structure and ground state.", "The gap in r²SCAN is typically 20 to 30% too narrow, by our tests."], "values": {"sites": {"Sb": {"isomer_shift_mm_per_s": 8.11, "quadrupole_coupling_mm_per_s": 0}}}, "structure": {"cell": {"a": 8.059}, "sites": [["Ba", "8c", 0.25, 0.25, 0.25], ["Ga", "4a", 0, 0, 0], ["Sb", "4b", 0.5, 0.5, 0.5], ["O", "24e", 0.2513, 0, 0]], "relaxed_in": "r²SCAN", "starting_structure": "a calculated one from the Alexandria database"}, "ground_state": {"method": "r²SCAN", "program": "dft", "energy_above_hull_meV_per_atom": 0, "magnetic_order": "none"}, "notes_on_the_results": {"notes": ["By Löwdin's projections, Sb's valence shell holds 0.93 s and 1.79 p electrons. These counts move charge from anions to cations, so they compare only between sites with like neighbours, and to about 0.03 electron. In a few test crystals an s electron was worth about −19 mm/s of shift, and a p electron +1."]}, "run_times": {"this_property": ["r²SCAN single point with electric field gradients (10 atoms, 7×7×7 k-mesh): 7 s on 4 vCPUs (AMD EPYC).", "r²SCAN single point (10 atoms, 7×7×7 k-mesh): 7 s on 4 vCPUs (AMD EPYC).", "Together these used 56 vCPU-seconds."]}}